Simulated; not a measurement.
{"formula": "Na4HF3", "space_group": "Pm-3m", "property": "effective masses", "method": {"name": "r²SCAN without spin–orbit coupling or phonons, as the bare bands' conductivity masses, averaged over each edge's carriers at 300 K", "program": "The DFT code and BoltzTraP2 26.3.1", "known_error": "We have no test on bands as narrow as its holes', whose masses depend strongly on the functional, and whose real carriers often hop as small polarons, while in our tests the electrons' masses of 12 semiconductors were 8% off HSE06's."}, "notes": ["The distance to the next band is the least at one k-point, among the states within 0.1 eV of the edge.", "The remaining notes are on the crystal's structure and ground state.", "The gap in r²SCAN is typically 20 to 30% too narrow, by our tests."], "structure": {"cell": {"a": 4.631}, "sites": [["Na", "1a", 0, 0, 0], ["Na", "3c", 0, 0.5, 0.5], ["H", "1b", 0.5, 0.5, 0.5], ["F", "3d", 0.5, 0, 0]], "relaxed_in": "r²SCAN", "starting_structure": "a calculated one from the Alexandria database"}, "values": {"electron_mass_mₑ": 0.84, "electron_density_of_states_mass_mₑ": 1.7, "effective_density_of_conduction_states_at_300_K_per_cm3": 5.6e+19, "conduction_bottom_at": "X", "distance_to_the_next_conduction_band_eV": 2.55, "hole_mass_mₑ": 6.7, "hole_density_of_states_mass_mₑ": 12, "effective_density_of_valence_states_at_300_K_per_cm3": 1e+21, "valence_top_at": "M", "distance_to_the_next_valence_band_eV": 2.46}, "ground_state": {"method": "r²SCAN", "program": "dft", "energy_above_hull_meV_per_atom": 5, "magnetic_order": "none"}, "run_times": {"this_property": ["r²SCAN single point with band energies, 3 runs (8 atoms, 5×5×5 k-mesh): from 4 s (bands at 139 k-points) to 6 s (bands at 59 k-points) on 4 vCPUs, summing to 15 s.", "r²SCAN single point with band energies, 2 runs (8 atoms, 5×5×5 k-mesh, bands at 320 k-points): 4 to 14 s each on 16 vCPUs (Intel Xeon).", "BoltzTraP2, band interpolation and Boltzmann transport (8 atoms, 2 bands, 186 irreducible k-points): 3 s on 4 vCPUs (AMD EPYC).", "Together these used 6.0 vCPU-minutes."]}}